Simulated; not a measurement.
{"formula": "LiMnIn2Cl5", "space_group": "Cmc2_1", "property": "relaxed structure and formation energy", "method": {"name": "r²SCAN+U+rVV10 (U = 1.7 eV on Mn)", "program": "dft", "known_error": "On oxides and halides with a U in our tests, it missed measured formation enthalpies by 0.03 eV per atom and volumes by 2% on average. Its competing phases and elements may have used any of our builds. Put on one zero, their energies agreed within 0.13 meV per atom in nine of ten, but about one magnetic run in fifty ended in another state."}, "notes": ["A learned potential took the relaxation's first steps, and DFT finished it. No distortion of lower symmetry was looked for, except any that an order of spins or orbitals brings, so the crystal may be unstable against one.", "The hull is built from a list of measured and predicted phases of these elements, in the same method. Most of those were relaxed by a learned potential and then loosely by DFT, which in a few left the potential's cell as it was.", "The energies of the metals with a U, and of O₂, F₂ and Cl₂, each have a shift that is fitted to measured formation enthalpies.", "A label such as In1 counts that element's sites, in the structure's order.", "The formation energy is relative to bcc Li, Mn's fitted energy, fcc In and Cl₂'s fitted energy.", "Our list of phases has no other structure of this formula, so none was compared.", "In our tests on five chlorides and bromides, the gap in r²SCAN with a U was up to 1.5 eV too narrow.", "r²SCAN+U+rVV10 can choose the wrong magnetic order, or give one to a crystal that really has none."], "caution": "Some of these results are doubtful; see the notes after them.", "values": {"formation_energy_eV_per_atom": -1.399, "energy_above_hull_meV_per_atom": 36, "band_gap_eV": 2.09, "gap_is_direct": false, "least_direct_gap_eV": 2.17, "density_g_per_cm3": 3.45, "volume_Å3_per_atom": 25.04, "magnetic_order": "antiferromagnetic", "kind_of_order_is_decided_in_this_method": false, "net_moment_μB_per_formula_unit": 0.0, "dimensions_of_bonding": 3, "is_polar": true, "nearest_neighbours_Å": {"Li–Cl": 2.31, "Mn–Cl": 2.52, "In–Cl": 2.98}, "neighbours": {"Li": "4 Cl (1 at 2.31, 2 at 2.34 and 1 at 2.43 Å) [LiCl₄, with angles of 97, 99, 110 and 122°]", "Mn": "6 Cl at 2.52 to 2.63 Å [MnCl₆ octahedron, angles 84 to 97°]", "In1": "7 Cl at 2.98 to 3.31 Å [1 more Cl at 3.95 Å]", "In2": "6 Cl at 3.12 to 3.23 Å [2 more Cl at 3.84 Å]", "Cl1": "1 Li at 2.31 Å and 4 In (2 at 2.98 and 2 at 3.12 Å)", "Cl2": "1 Mn at 2.52 Å and 4 In (2 at 3.15 and 2 at 3.18 Å)", "Cl3": "1 Li at 2.43 Å, 2 Mn at 2.59 Å and 1 In at 3.31 Å", "Cl4": "2 Mn at 2.54 Å (97° apart) and 3 In (1 at 3.23 and 2 at 3.29 Å)", "Cl5": "2 Li at 2.34 Å (110° apart), 1 Mn at 2.63 Å and 1 In at 3.22 Å"}, "shortest_distances_of_other_pairs_Å": {"Li–Mn": 3.46, "Li–Li": 3.82, "Mn–Mn": 3.82, "In–In": 3.82}, "lowest_mixture_of_other_formulas": [{"formula": "MnInCl3", "space_group": "Pnma", "share_of_atoms": 0.556, "formation_energy_eV_per_atom": -1.373, "structure_is_by_analogy": true}, {"formula": "LiCl", "space_group": "Fm-3m", "share_of_atoms": 0.222, "formation_energy_eV_per_atom": -2.07, "structure_is_from": "the Materials Project"}, {"formula": "In7Cl9", "space_group": "Pa-3", "share_of_atoms": 0.198, "formation_energy_eV_per_atom": -1.074, "structure_is_from": "the Materials Project"}, {"formula": "In", "share_of_atoms": 0.025}], "energy_above_that_mixture_meV_per_atom": 36}, "structure": {"cell": {"a": 3.817, "b": 17.393, "c": 13.578}, "sites": [["Li", "4a", 0, 0.0493, 0], ["Mn", "4a", 0, 0.2958, 0.4235], ["In", "4a", 0, 0.3632, 0.13], ["In", "4a", 0, 0.3986, 0.7713], ["Cl", "4a", 0, 0.0068, 0.6539], ["Cl", "4a", 0, 0.1517, 0.4439], ["Cl", "4a", 0, 0.1837, 0.0492], ["Cl", "4a", 0, 0.2141, 0.8007], ["Cl", "4a", 0, 0.4462, 0.401]], "relaxed_in": "r²SCAN+U+rVV10 (U = 1.7 eV on Mn)", "before_relaxation": {"source": "a calculated one from the Alexandria database", "space_group": "Cmc2_1", "cell": {"a": 3.885, "b": 17.842, "c": 13.922}, "sites": [["Li", "4a", 0, 0.0628, 0], ["Mn", "4a", 0, 0.2889, 0.419], ["In", "4a", 0, 0.3676, 0.1315], ["In", "4a", 0, 0.4046, 0.7808], ["Cl", "4a", 0, 0.0003, 0.6474], ["Cl", "4a", 0, 0.1502, 0.4457], ["Cl", "4a", 0, 0.1937, 0.0414], ["Cl", "4a", 0, 0.2218, 0.7983], ["Cl", "4a", 0, 0.4345, 0.4018]]}}, "notes_on_the_results": {"notes": ["Through its 4 Cl, Li shares edges with 2 Mn, and corners with 2 Li (Li–Cl–Li 110°) and 7 In. Through its 6 Cl, Mn shares edges with 2 Li, 2 Mn and 5 In, and corners with 3 In. Through its 7 Cl, In1 shares faces with 2 In, edges with 3 Mn and 2 In, and corners with 3 Li, 2 Mn and 6 In. Through its 6 Cl, In2 shares edges with 2 Mn and 4 In, and corners with 4 Li, 1 Mn and 6 In (In–Cl–In 109 to 159°).", "The magnetic order is undecided, since the lowest states are too close to rank with confidence.", "Occupations of the d shells' natural orbitals, out of 1 for each spin, with U = 1.7 eV on Mn: Mn, majority 1.00 × 3, 0.99 × 2 and minority 0.09 × 2, 0.03, 0.02 × 2.", "The band gap is indirect, from the zone-boundary point k = (0, 1, 0) to a point near k = (0.5, 0, 0). The least direct gap lies at the zone-boundary point k = (0.5, 0.5, 0). Here k is in the reciprocal axes of the conventional cell."]}, "run_times": {"relaxation_and_ground_state": ["The learned potential PET-OMat, first guess at the structure, which DFT may not use (18 atoms): 11 s on 4 vCPUs (Intel Xeon).", "r²SCAN+U+rVV10 single point, 5 runs (18 atoms, spin-polarised): from 21 s to 36 s (both of those: 20 k-points, light settings) on 4 vCPUs (Intel Xeon), summing to 2.4 min.", "r²SCAN+U+rVV10 single point, 5 runs (36 atoms, spin-polarised, light settings): from 6 s (10 k-points) to 16 s (12 k-points) on 16 vCPUs, summing to 51 s.", "r²SCAN+U+rVV10 relaxation, 3 runs (18 atoms, spin-polarised): from 13 s to 42 s (both of those: 120 k-points, 2 steps) on 16 vCPUs, summing to 80 s.", "r²SCAN+U+rVV10 single point with band energies, 2 runs (18 atoms, 120 k-points, spin-polarised): 43 s (bands at 28 k-points) and 63 s (bands at 67 k-points) on 16 vCPUs (Intel Xeon).", "Together these used 73 vCPU-minutes."]}}